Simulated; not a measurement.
{"formula": "Fe2Co5Ir", "space_group": "I4/mmm", "property": "electric field gradients and quadrupole couplings", "method": {"name": "r²SCAN", "program": "dft", "known_error": "These runs use the DFT code's usual PAW data, as the ground state did."}, "notes": ["The gradients are for atoms at rest. Vzz is the tensor's principal value of largest size. A coupling is the size of eQVzz/h, for the isotope's tabulated quadrupole moment Q (Stone, IAEA, INDC(NDS)-0833, 2021). A site's number counts its element's sites in the structure's order.", "Spin–orbit coupling is left out, which can move the gradients at and beside Ir. In our tests it moved some heavy elements' by next to nothing, and Bi's in Bi₂Se₃ by over half.", "The gradients are those of the magnetic state, whose order, uneven filling of the orbitals or slight distortion can give a site a gradient or an asymmetry that the structure's symmetry forbids. Where it makes a site's atoms differ, the largest is given. An NQR line leaves out the hyperfine field of that order, which would split it.", "The remaining notes are on the crystal's structure and ground state.", "r²SCAN puts the magnetic metals Cr, Fe and Co too low in energy beside many of their compounds, so one that has been made can seem unstable, most of all where that element is among its competing phases.", "The magnetic orders were compared without spin–orbit coupling, which is strong on Ir, and can change which is lowest.", "r²SCAN can give a metal moments that are too large, or that the real one lacks, and can choose the wrong order."], "caution": "Some of these results are doubtful; see the notes after them.", "values": {"sites": {"Fe": {"Vzz_1e21_V_per_m2": 1.1, "asymmetry": 0.0}, "Co1": {"Vzz_1e21_V_per_m2": -1.01, "asymmetry": 0.0, "isotope": "59Co", "quadrupole_coupling_size_MHz": 10.3, "highest_NQR_line_MHz": 2.2}, "Co2": {"Vzz_1e21_V_per_m2": -1.11, "asymmetry": 0.41, "isotope": "59Co", "quadrupole_coupling_size_MHz": 11.3, "highest_NQR_line_MHz": 2.37}, "Ir": {"Vzz_1e21_V_per_m2": -0.03}}}, "structure": {"cell": {"a": 3.978, "c": 11.817}, "sites": [["Fe", "4e", 0, 0, 0.2492], ["Co", "2a", 0, 0, 0], ["Co", "8g", 0, 0.5, 0.1309], ["Ir", "2b", 0, 0, 0.5]], "relaxed_in": "r²SCAN", "starting_structure": "a calculated one from the Alexandria database"}, "ground_state": {"method": "r²SCAN", "program": "dft", "energy_above_hull_meV_per_atom": 22, "magnetic_order": "ferromagnetic"}, "notes_on_the_results": {"notes": ["At Ir, a coarser mesh of k-points changes the gradient by 41%.", "By Löwdin's projections in the DFT code, Ir's d orbitals hold 8.14 electrons, and dxy + dx²−y² − (dxz + dyz)/2 − dz² is 0.00, with z along the axis of Vzz. These counts move charge from anions to cations, so they compare only between sites with like neighbours, and to about 0.03 electron. A positive imbalance makes Vzz more positive, but uneven p orbitals, which aren't counted, often outweigh it.", "The gradient at Ir is less sure than the known error says.", "At Fe, Co1 and Co2, a coarser mesh of k-points may change the gradient by up to a quarter, or by 0.04 × 10²¹ V/m² where it is small.", "At Ir the asymmetry comes out as 0.00, with Vzz along c, and 191Ir's coupling and highest NQR line as 0.493 and 0.247 MHz. Only Vzz is given as a value, and it shows only that the gradient is near zero, since in a metal so small a one may be mostly the k-mesh's noise."]}, "run_times": {"this_property": ["r²SCAN single point with electric field gradients (8 atoms, 4,608 k-points, spin-polarised): 1.7 min on 16 vCPUs (Intel Xeon).", "r²SCAN single point with electric field gradients on a coarser k-mesh as a check (8 atoms, 2,048 k-points, spin-polarised): 1.7 min on 4 vCPUs (Intel Xeon).", "r²SCAN single point (8 atoms, 972 k-points, spin-polarised): 2.1 min on 4 vCPUs (Intel Xeon).", "Together these used 42 vCPU-minutes."]}}